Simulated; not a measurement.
{"formula": "Cu2ZrTeSe2", "space_group": "C2/m", "property": "refractive index and optical absorption", "method": {"name": "r²SCAN by independent particles, moved to HSE06's gap, without excitons, local fields, phonons or spin–orbit coupling", "program": "dft", "known_error": "In our tests on 54 crystals with direct gaps over 1.2 eV, it missed the refractive index measured below the gap by 3% on average, while Abbe numbers were about a quarter too high, and absorption near the edge was often only half the measured."}, "notes": ["If p, d or f levels of Te form a band edge, spin–orbit coupling mixes them, which can shrink the spread between polarisations.", "The onsets share the error of HSE06's gap. In our tests on nine compounds of Cu with an early transition metal, HSE06 was usually too wide, by 0.3 eV on average, and in two such oxides of Ag it was within 0.25.", "Coordinates of k are in the reciprocal axes of the conventional cell.", "The remaining notes are on the crystal's structure and ground state.", "r²SCAN puts Cu's and Ag's filled d levels too high, so such a compound's gap is typically 0.6 to 1.1 eV too narrow, and can close."], "caution": "Some of these results are doubtful; see the notes after them.", "values": {"refractive_index_at_long_wavelengths": 3.35, "electronic_permittivity": 11.2, "refractive_index_at_589_nm": 3.52, "refractive_index_at_589_nm_by_polarisation": {"along b": 3.23, "at 26° from a": 3.45, "at 15° from c": 3.86}, "birefringence_at_long_wavelengths": 0.536, "birefringence_at_589_nm": 0.626, "abbe_number": null, "onset_of_direct_absorption_at_1_per_μm_eV": 0.89, "onset_above_band_gap_eV": 0.26, "onset_of_direct_absorption_at_10_per_μm_eV": 1.74, "direct_absorption_at_589_nm_per_μm": 16, "efficiency_of_an_ideal_solar_cell_0.5_μm_thick_by_direct_absorption_percent": 16.9}, "structure": {"cell": {"a": 19.928, "b": 3.979, "c": 7.238, "beta": 100.6}, "sites": [["Cu", "4i", 0.0475, 0, 0.1553], ["Cu", "4i", 0.2877, 0, 0.5779], ["Zr", "4i", 0.3598, 0, 0.9583], ["Te", "4i", 0.2505, 0, 0.2188], ["Se", "4i", 0.077, 0, 0.8388], ["Se", "4i", 0.4124, 0, 0.662]], "relaxed_in": "r²SCAN", "starting_structure": "a calculated one from the Open Quantum Materials Database"}, "ground_state": {"method": "r²SCAN", "program": "dft", "energy_above_hull_meV_per_atom": 24, "magnetic_order": "none"}, "notes_on_the_results": {"notes": ["Every transition is moved up by 0.41 eV, which makes the least direct gap 0.89 eV, as in HSE06. The band gap in HSE06 is 0.63 eV, and without phonons nothing is absorbed between the two.", "The transition across r²SCAN's least direct gap, at a point near k = (0.42, 0, 0.07), is allowed: its Kane energy 2|p|²/m is 1.11 eV, as a mean over polarisations.", "Some polarisation reaches 1 per μm at 0.89 eV, and at 1.46 eV all of them do, a spread of 0.57 eV. The first polarisation lies along b and the last at 13° from c, 90° apart.", "Up to 8 eV, the mean ε₂, smoothed, has peaks of 3.8 at 1.0 eV, 11 at 3.0 eV, 9.1 at 4.3 eV and 7.8 at 5.9 eV.", "Light of 589 nm lies above the direct gap, so the index there is the real part of a complex one, which we haven't tested and which can change fast with the wavelength. The mean index doesn't rise from 656 nm to 486, where it is 3.61 and 3.48, so it has no Abbe number.", "Sunlight (AM1.5G) offers 61.3 mA/cm² above the band gap of 0.63 eV, of which a film 500 nm thick on a mirror, with no reflection at its front, absorbs 51.9 by direct transitions. With only the radiative loss of a perfect absorber with that gap, a film's efficiency would be 16.9%.", "Spin–orbit coupling, which is left out, narrows the least direct gap by 0.06 eV, and may move the onsets by as much."]}, "run_times": {"this_property": ["HSE06 single point with band energies, 3 runs (12 atoms, 80 k-points): from 72 s (bands at 9 k-points) to 91 s (bands at 5 k-points) on 16 vCPUs (AMD EPYC), summing to 4.1 min.", "HSE06 single point (12 atoms, 80 k-points): 5.8 min on 16 vCPUs (AMD EPYC).", "r²SCAN single point with independent-particle optics, 2 runs (12 atoms, 135 k-points): 63 s (1 k-point for the optics, 26 empty bands) and 36 min (63 empty bands) on 4 vCPUs (AMD EPYC).", "Together these used 5.1 vCPU-hours."]}}